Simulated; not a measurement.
{"formula": "Ba2Ag2Zn", "space_group": "C2/m", "property": "optical response and colour of a metal", "method": {"name": "r²SCAN", "program": "dft", "known_error": "In our tests on 21 metals, its reflectance near 633 nm missed the measured one by 4 percentage points in the median, but by 19 to 28 in copper, TiN and AuAl₂, and in an earlier test by 38 in VN."}, "notes": ["The spectrum is that of independent particles, without local fields or spin–orbit coupling. The free electrons' damping isn't calculated, but taken as 0.1 eV. The transitions between bands are smeared by 0.1 eV, and their lifetimes, which would smooth peaks and dips, are left out.", "A reflectance is a flat surface's at normal incidence, and the colour is that of its mirror reflection in daylight. They and ε are means over polarisations. The film is free-standing and has that mean ε, and the sunlight is AM1.5G. The sphere is far smaller than the wavelength, and a value for a range is a mean over photon energy.", "r²SCAN puts the filled d bands of Ag too high, so any transitions from them begin too low, in a true metal by some tenths of an eV.", "The lowest plasmon is taken as the first energy at which ε₁ rises through zero with an ε₂ under 2, or under 5 if that zero is sharp. The strongest peak of energy loss can lie far higher."], "values": {"unscreened_plasma_energy_of_free_electrons_eV": 2.66, "least_unscreened_plasma_energy_over_polarisations_eV": 2.08, "polarisation_of_plasmon_and_onset": "in the direction in which the crystal conducts best", "lowest_plasmon_eV": 7.57, "interband_onset_eV": null, "reflectance_percent": {"450 nm": 58, "550 nm": 64, "633 nm": 66, "650 nm": 66}, "permittivity_at_633_nm": {"ε1": -9.9, "ε2": 11}, "interband_ε2": {"0.5 eV": 74, "0.75 eV": 51, "1 eV": 35, "1.25 eV": 22, "1.5 eV": 19, "2 eV": 10, "3 eV": 3.8, "5 eV": 3.3}, "plasmonic_quality_−ε1/ε2_at_633_nm": 0.9, "colour_CIELAB": {"L*": 84, "a*": 1, "b*": 5, "C*": 5}, "sunlight_absorbed_by_an_opaque_piece_percent": 35, "daylight_through_a_10_nm_film_percent": 44, "width_of_hyperbolic_range_eV": 0.0, "absorption_of_a_small_sphere_in_water_um2_per_um3": {"400 to 700 nm": 40, "700 to 1350 nm": 6.1}, "mean_interband_ε2_from_800_to_2500_nm": 37}, "structure": {"cell": {"a": 12.309, "b": 4.709, "c": 12.374, "beta": 116.97}, "sites": [["Ba", "4i", 0.0919, 0, 0.3923], ["Ba", "4i", 0.3034, 0, 0.8561], ["Ag", "4i", 0.049, 0, 0.9148], ["Ag", "4i", 0.3873, 0, 0.3806], ["Zn", "4i", 0.4223, 0, 0.1749]], "relaxed_in": "r²SCAN", "starting_structure": "a calculated one from the Alexandria database"}, "ground_state": {"method": "r²SCAN", "program": "dft", "energy_above_hull_meV_per_atom": 18, "magnetic_order": "none"}, "notes_on_the_results": {"notes": ["The free electrons' plasma energy is 2.66 eV (2.9 along b, 2.9 at 13° from c and 2.1 at 14° from a). The plasmon is given for light polarised in the direction in which the crystal conducts best. That polarisation's ε₁ first rises through zero at 0.46 eV, but with an ε₂ of 78 that is too damped to count as a plasmon. The lowest zero that is sharp, or has little loss, is the plasmon at 7.57 eV.", "Up to 8 eV, the mean ε₂ of the transitions between bands has a local peak of 3.5 at 5.2 eV. For light polarised in the direction in which the crystal conducts best, the ε₂ of the transitions between bands is already over 1 at 0.3 eV, the lowest energy that is looked at, so no onset is given. A clear window, in which it stays under 1 just above the plasmon, is looked for only where the plasmon lies under 5 eV.", "At 633 nm, by axis, ε is −13 + 13i at 5° from c, −12 + 10i along b and −5.1 + 10i nearly perpendicular to the bc plane. Depending on the polarisation, the reflectance runs from 56 to 71%, a contrast of 16 points by the unrounded values.", "Between 0.5 and 5 eV, a small sphere of it in water absorbs with its most prominent peak at 3.19 eV, where its cross-section for each volume is 99 μm² per μm³ and ε is −2.8 + 2.7i for the polarisation that absorbs most. The sphere's plasmon needs ε₁ near −3.5 and a small ε₂.", "From 5.22 eV to 6.17 eV, ε₁ is negative for one polarisation and positive for another, and that is the widest of several such stretches. But to count as hyperbolic it has to be larger in size than ε₂ in both, and no such range is 0.05 eV wide. Within that stretch it comes nearest at 5.47 eV, where ε is −0.55 + 3.3i along b and 0.52 + 3.2i nearly perpendicular to the bc plane."]}, "run_times": {"this_property": ["r²SCAN single point with independent-particle optics (10 atoms, 240 k-points, 177 bands, k·p interpolation between the k-points): 81 s on 16 vCPUs (AMD EPYC)."]}}